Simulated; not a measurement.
{"series": "Monolayers with Ti as an interstitial", "what_changes": "the host", "about": "These values are gathered from the members' own records, and the series may have further members that aren't given here. A pair of members is compared in the methods that have both. The methods disagree on it if two put it in opposite orders, each by more than any stated margin, and it's otherwise too close to tell if one is within that margin. Signs are counted likewise. A percentage is null where the mean size is within the margin. Agreement between methods doesn't show that they're right.", "quantities": [{"quantity": "the neutral defect's formation energy, with every element from its own phase, in eV", "methods_and_checks": ["Plane-wave DFT, of single defects or pairs in free-standing monolayers, in cells of 72 to 252 sites at Γ, with no spin–orbit coupling. Each charge's lowest shape and spin was searched for, and charged cells are corrected to a lone defect. HSE06, r²SCAN+rVV10 and rev-vdW-DF2 are relaxed on their own lattices. The screened hybrid, whose exact exchange follows the sheet's screening, is a single point on HSE06's structure. X_Y is X on a site of Y, v a vacancy, ad an adatom and i an interstitial. The levels missed their lab check, by about 15% of the gap against 12 that were measured on substrates, and ordered those no better than chance. HSE06's type of doping was right in 24 of 26 cases. No formation energy was checked against a measurement."], "members": [{"member": "Ti_i in MoS₂", "note": "At the charge 0 the same atoms were 1.7 eV lower as another defect, in HSE06, which isn't counted.", "HSE06": 3.43, "r²SCAN+rVV10": 3.39, "rev-vdW-DF2": 3.58}, {"member": "Ti_i in WS₂", "note": "At the charge 0 the same atoms were 2.1 eV lower as another defect, in HSE06, which isn't counted.", "HSE06": 4.26, "r²SCAN+rVV10": 4.23, "rev-vdW-DF2": 4.24}, {"member": "Ti_i in WSe₂", "note": "At the charge 0 the same atoms were 0.9 eV lower as another defect, in HSE06, which isn't counted.", "HSE06": 3.15, "r²SCAN+rVV10": 3.12, "rev-vdW-DF2": 3.2}, {"member": "Ti_i in MoSe₂", "note": "At the charge 0, r²SCAN+rVV10 has another shape or spin than HSE06, and rev-vdW-DF2 starts from that. At the charge 0 the same atoms were 0.3 eV lower as another defect, in HSE06, which isn't counted.", "HSE06": 2.26, "r²SCAN+rVV10": 2.4, "rev-vdW-DF2": 2.53}, {"member": "Ti_i in MoTe₂", "HSE06": 0.28, "r²SCAN+rVV10": 0.44, "rev-vdW-DF2": 0.59}, {"member": "Ti_i in InSe", "note": "At the charge 0, r²SCAN+rVV10 has another shape or spin than HSE06, and rev-vdW-DF2 starts from that. At the charge 0 the same atoms were 1.5 eV lower as another defect, in HSE06, which isn't counted.", "HSE06": 1.83, "r²SCAN+rVV10": 2.02, "rev-vdW-DF2": 1.72}, {"member": "Ti_i in HfS₂", "note": "The defect overlaps its images, so this value depends on the cell's size. In r²SCAN+rVV10 it moves by +0.17 eV from Γ to the zone's boundary. In r²SCAN+rVV10 and rev-vdW-DF2 a carrier spreads over the cell, unlike in HSE06. At the charge 0, r²SCAN+rVV10 has another shape or spin than HSE06, and rev-vdW-DF2 starts from that. At the charge 0 the same atoms were 1.0 eV lower as another defect, in HSE06, which isn't counted.", "HSE06": 1.63, "r²SCAN+rVV10": 1.75, "rev-vdW-DF2": 1.47}, {"member": "Ti_i in ZrS₂", "note": "The defect overlaps its images, so this value depends on the cell's size. In r²SCAN+rVV10 it moves by +0.17 eV from Γ to the zone's boundary. In r²SCAN+rVV10 and rev-vdW-DF2 a carrier spreads over the cell, unlike in HSE06. At the charge 0, r²SCAN+rVV10 has another shape or spin than HSE06, and rev-vdW-DF2 starts from that. At the charge 0 the same atoms were 0.8 eV lower as another defect, in HSE06, which isn't counted.", "HSE06": 0.87, "r²SCAN+rVV10": 0.91, "rev-vdW-DF2": 0.7}, {"member": "Ti_i in ZrSe₂", "note": "A carrier spreads over the cell, so this value depends on the cell's size. In r²SCAN+rVV10 it moves by +0.36 eV from Γ to the zone's boundary. At the charge 0, r²SCAN+rVV10 has another shape or spin than HSE06, and rev-vdW-DF2 starts from that. At the charge 0 the same atoms were 0.6 eV lower as another defect, in HSE06, which isn't counted.", "HSE06": 1.04, "r²SCAN+rVV10": 1.01, "rev-vdW-DF2": 0.6}, {"member": "Ti_i in PtSe₂", "HSE06": -0.89, "r²SCAN+rVV10": -0.83, "rev-vdW-DF2": -0.72}, {"member": "Ti_i in PtS₂", "note": "At the charge 0 the same atoms were 0.3 eV lower as another defect, in HSE06, which isn't counted.", "HSE06": -1.0, "r²SCAN+rVV10": -1.04, "rev-vdW-DF2": -0.9}, {"member": "Ti_i in SnSe₂", "note": "The defect overlaps its images, so this value depends on the cell's size. In r²SCAN+rVV10 it moves by +0.17 eV from Γ to the zone's boundary. At the charge 0 the same atoms were 1.1 eV lower as another defect, in HSE06, which isn't counted.", "HSE06": -1.19, "r²SCAN+rVV10": -1.03, "rev-vdW-DF2": -1.5}, {"member": "Ti_i in GaSe", "note": "At the charge 0 the same atoms were 0.9 eV lower as another defect, in HSE06, which isn't counted.", "HSE06": 2.12, "r²SCAN+rVV10": 2.38, "rev-vdW-DF2": 2.3}, {"member": "Ti_i in GaS", "note": "At the charge 0 the same atoms were 1.5 eV lower as another defect, in HSE06, which isn't counted.", "HSE06": 2.56, "r²SCAN+rVV10": 2.84, "rev-vdW-DF2": 2.72}, {"member": "Ti_i in MoSSe", "note": "At the charge 0 the same atoms were 1.4 eV lower as another defect, in HSE06, which isn't counted.", "HSE06": 3.04, "r²SCAN+rVV10": 3.15, "rev-vdW-DF2": 3.24}, {"member": "Ti_i in WSSe", "note": "At the charge 0, r²SCAN+rVV10 has another shape or spin than HSE06, and rev-vdW-DF2 starts from that. At the charge 0 the same atoms were 2.2 eV lower as another defect, in HSE06, which isn't counted.", "HSE06": 4.29, "r²SCAN+rVV10": 4.06, "rev-vdW-DF2": 3.99}, {"member": "Ti_i in WTe₂", "HSE06": 0.39, "r²SCAN+rVV10": 0.42, "rev-vdW-DF2": 0.6}, {"member": "Ti_i in TiS₃", "note": "The defect overlaps its images, so this value depends on the cell's size. In r²SCAN+rVV10 it moves by +0.36 eV from Γ to the zone's boundary. In r²SCAN+rVV10 and rev-vdW-DF2 a carrier spreads over the cell, unlike in HSE06. At the charge 0 the same atoms were 0.8 eV lower as another defect, in HSE06, which isn't counted.", "HSE06": -0.36, "r²SCAN+rVV10": -0.55, "rev-vdW-DF2": -0.7}], "agreement": {"margin": 0.1, "all methods": {"on_each_member's_sign": {"agree": 18, "disagree": 0}, "on_each_pair's_order": {"agree": 143, "disagree": 0, "too_close_to_tell": 10}}, "r²SCAN+rVV10 against HSE06": {"on_each_member's_sign": {"agree": 18, "disagree": 0}, "on_each_pair's_order": {"agree": 147, "disagree": 0, "too_close_to_tell": 6}, "mean_difference": 0.0533, "mean_absolute_difference_as_percent_of_the_mean_size": 6.2, "mean_absolute_difference_in_changes_between_members_as_percent_of_their_mean_size": 7.7}, "rev-vdW-DF2 against HSE06": {"on_each_member's_sign": {"agree": 18, "disagree": 0}, "on_each_pair's_order": {"agree": 145, "disagree": 0, "too_close_to_tell": 8}, "mean_difference": -0.00278, "mean_absolute_difference_as_percent_of_the_mean_size": 10.6, "mean_absolute_difference_in_changes_between_members_as_percent_of_their_mean_size": 13.1}}}, {"quantity": "the (+1/0) level, in eV above the middle of each method's own gap", "methods_and_checks": ["Plane-wave DFT, of single defects or pairs in free-standing monolayers, in cells of 72 to 252 sites at Γ, with no spin–orbit coupling. Each charge's lowest shape and spin was searched for, and charged cells are corrected to a lone defect. HSE06, r²SCAN+rVV10 and rev-vdW-DF2 are relaxed on their own lattices. The screened hybrid, whose exact exchange follows the sheet's screening, is a single point on HSE06's structure. X_Y is X on a site of Y, v a vacancy, ad an adatom and i an interstitial. The levels missed their lab check, by about 15% of the gap against 12 that were measured on substrates, and ordered those no better than chance. HSE06's type of doping was right in 24 of 26 cases. No formation energy was checked against a measurement."], "members": [{"member": "Ti_i in MoS₂", "note": "HSE06's gap is 2.22 eV. At the charge +1 the same atoms were 1.7 eV lower as another defect, in r²SCAN+rVV10's rough search, which isn't counted. At the charge 0 the same atoms were 1.7 eV lower as another defect, in HSE06, which isn't counted.", "HSE06": -0.6, "r²SCAN+rVV10": -0.54, "rev-vdW-DF2": -0.6}, {"member": "Ti_i in WS₂", "note": "HSE06's gap is 2.36 eV. At the charge +1 the same atoms were 2.3 eV lower as another defect, in HSE06, which isn't counted. At the charge 0 the same atoms were 2.1 eV lower as another defect, in HSE06, which isn't counted.", "HSE06": -0.83, "r²SCAN+rVV10": -0.75, "rev-vdW-DF2": -0.81}, {"member": "Ti_i in WSe₂", "note": "HSE06's gap is 2.08 eV. At the charge 0 the same atoms were 0.9 eV lower as another defect, in HSE06, which isn't counted.", "HSE06": -0.89, "r²SCAN+rVV10": -0.8, "rev-vdW-DF2": -0.82}, {"member": "Ti_i in MoSe₂", "note": "HSE06's gap is 1.98 eV. At the charge 0, r²SCAN+rVV10 has another shape or spin than HSE06, and rev-vdW-DF2 starts from that. At the charge 0 the same atoms were 0.3 eV lower as another defect, in HSE06, which isn't counted.", "HSE06": -0.88, "r²SCAN+rVV10": -0.73, "rev-vdW-DF2": -0.75}, {"member": "Ti_i in MoTe₂", "note": "HSE06's gap is 1.57 eV.", "HSE06": -0.79, "r²SCAN+rVV10": -0.68, "rev-vdW-DF2": -0.66}, {"member": "Ti_i in InSe", "note": "HSE06's gap is 2.27 eV. At the charge 0, r²SCAN+rVV10 has another shape or spin than HSE06, and rev-vdW-DF2 starts from that. At the charge 0 the same atoms were 1.5 eV lower as another defect, in HSE06, which isn't counted. This interstitial is highly metastable, and pushes one of the host's atoms off its site at only some charges. Each form is the lowest that stayed inside the sheet, so its levels and its stable and mid-gap charges may join different centres, and depend on which forms count.", "HSE06": 0.18, "r²SCAN+rVV10": -0.04, "rev-vdW-DF2": -0.38}, {"member": "Ti_i in HfS₂", "note": "HSE06's gap is 2.18 eV. In r²SCAN+rVV10, rev-vdW-DF2 and r²SCAN+rVV10 with spin–orbit coupling a carrier spreads over the cell, unlike in HSE06. At the charge 0, r²SCAN+rVV10 has another shape or spin than HSE06, and rev-vdW-DF2 starts from that. At the charge +1 the same atoms were 0.6 eV lower as another defect, in r²SCAN+rVV10's rough search, which isn't counted. At the charge 0 the same atoms were 1.0 eV lower as another defect, in HSE06, which isn't counted.", "HSE06": 0.78, "r²SCAN+rVV10": 0.61, "rev-vdW-DF2": 0.41}, {"member": "Ti_i in ZrS₂", "note": "HSE06's gap is 2.05 eV. In r²SCAN+rVV10, rev-vdW-DF2 and r²SCAN+rVV10 with spin–orbit coupling a carrier spreads over the cell, unlike in HSE06. At the charge 0, r²SCAN+rVV10 has another shape or spin than HSE06, and rev-vdW-DF2 starts from that. At the charge +1 the same atoms were 0.3 eV lower as another defect, in r²SCAN+rVV10's rough search, which isn't counted. At the charge 0 the same atoms were 0.8 eV lower as another defect, in HSE06, which isn't counted.", "HSE06": 0.77, "rev-vdW-DF2": 0.41}, {"member": "Ti_i in ZrSe₂", "note": "HSE06's gap is 1.21 eV. A carrier spreads over the cell, so this is a shallow, band-like level whose depth is mostly set by the cell's size, above all in the screened hybrid. In r²SCAN+rVV10 it moves by +0.07 eV from Γ to the zone's boundary. At the charge 0, r²SCAN+rVV10 has another shape or spin than HSE06, and rev-vdW-DF2 starts from that. At the charge +1 the same atoms were 0.5 eV lower as another defect, in r²SCAN+rVV10's rough search, which isn't counted. At the charge 0 the same atoms were 0.6 eV lower as another defect, in HSE06, which isn't counted.", "HSE06": 0.43, "rev-vdW-DF2": 0.11}, {"member": "Ti_i in PtSe₂", "note": "HSE06's gap is 1.98 eV.", "HSE06": -0.59, "r²SCAN+rVV10": -0.48, "rev-vdW-DF2": -0.5}, {"member": "Ti_i in PtS₂", "note": "HSE06's gap is 2.69 eV. At the charge 0 the same atoms were 0.3 eV lower as another defect, in HSE06, which isn't counted."}, {"member": "Ti_i in SnSe₂", "note": "HSE06's gap is 1.52 eV. At the charge 0 the same atoms were 1.1 eV lower as another defect, in HSE06, which isn't counted.", "HSE06": -0.05, "r²SCAN+rVV10": -0.11, "rev-vdW-DF2": -0.19}, {"member": "Ti_i in GaSe", "note": "HSE06's gap is 2.85 eV. At the charge +1, r²SCAN+rVV10 has another shape or spin than HSE06, and rev-vdW-DF2 starts from that. At the charge 0 the same atoms were 0.9 eV lower as another defect, in HSE06, which isn't counted.", "HSE06": -0.1, "r²SCAN+rVV10": -0.24, "rev-vdW-DF2": -0.22}, {"member": "Ti_i in GaS", "note": "HSE06's gap is 3.24 eV. At the charge +1, r²SCAN+rVV10 has another shape or spin than HSE06, and rev-vdW-DF2 starts from that. At the charge 0 the same atoms were 1.5 eV lower as another defect, in HSE06, which isn't counted. This interstitial is highly metastable, and pushes one of the host's atoms off its site at only some charges. Each form is the lowest that stayed inside the sheet, so its levels and its stable and mid-gap charges may join different centres, and depend on which forms count.", "HSE06": -0.05, "r²SCAN+rVV10": -0.19, "rev-vdW-DF2": -0.36}, {"member": "Ti_i in MoSSe", "note": "HSE06's gap is 2.10 eV. At the charge +1 the same atoms were 1.2 eV lower as another defect, in r²SCAN+rVV10's rough search, which isn't counted. At the charge 0 the same atoms were 1.4 eV lower as another defect, in HSE06, which isn't counted. This interstitial is highly metastable, and pushes one of the host's atoms off its site at only some charges. Each form is the lowest that stayed inside the sheet, so its levels and its stable and mid-gap charges may join different centres, and depend on which forms count.", "HSE06": -0.91, "r²SCAN+rVV10": -0.77, "rev-vdW-DF2": -0.83}, {"member": "Ti_i in WSSe", "note": "HSE06's gap is 2.24 eV. At the charge 0, r²SCAN+rVV10 has another shape or spin than HSE06, and rev-vdW-DF2 starts from that. At the charge +1 the same atoms were 2.3 eV lower as another defect, in r²SCAN+rVV10's rough search, which isn't counted. At the charge 0 the same atoms were 2.2 eV lower as another defect, in HSE06, which isn't counted.", "r²SCAN+rVV10": -0.7, "rev-vdW-DF2": -0.77}, {"member": "Ti_i in WTe₂", "note": "HSE06's gap is 1.53 eV.", "HSE06": -0.8, "r²SCAN+rVV10": -0.7, "rev-vdW-DF2": -0.68}, {"member": "Ti_i in TiS₃", "note": "HSE06's gap is 1.09 eV. In r²SCAN+rVV10, rev-vdW-DF2 and r²SCAN+rVV10 with spin–orbit coupling a carrier spreads over the cell, unlike in HSE06. At the charge +1, r²SCAN+rVV10 has another shape or spin than HSE06, and rev-vdW-DF2 starts from that. At the charge +1 the same atoms were 0.3 eV lower as another defect, in r²SCAN+rVV10's rough search, which isn't counted. At the charge 0 the same atoms were 0.8 eV lower as another defect, in HSE06, which isn't counted.", "HSE06": 0.04, "r²SCAN+rVV10": 0.08, "rev-vdW-DF2": 0.02}]}, {"quantity": "the (0/-1) level, in eV above the middle of each method's own gap", "methods_and_checks": ["Plane-wave DFT, of single defects or pairs in free-standing monolayers, in cells of 72 to 252 sites at Γ, with no spin–orbit coupling. Each charge's lowest shape and spin was searched for, and charged cells are corrected to a lone defect. HSE06, r²SCAN+rVV10 and rev-vdW-DF2 are relaxed on their own lattices. The screened hybrid, whose exact exchange follows the sheet's screening, is a single point on HSE06's structure. X_Y is X on a site of Y, v a vacancy, ad an adatom and i an interstitial. The levels missed their lab check, by about 15% of the gap against 12 that were measured on substrates, and ordered those no better than chance. HSE06's type of doping was right in 24 of 26 cases. No formation energy was checked against a measurement."], "members": [{"member": "Ti_i in MoS₂", "note": "HSE06's gap is 2.22 eV. At the charge 0 the same atoms were 1.7 eV lower as another defect, in HSE06, which isn't counted.", "HSE06": 0.61, "r²SCAN+rVV10": 0.55, "rev-vdW-DF2": 0.4}, {"member": "Ti_i in WS₂", "note": "HSE06's gap is 2.36 eV. At the charge 0 the same atoms were 2.1 eV lower as another defect, in HSE06, which isn't counted. At the charge -1 the same atoms were 1.9 eV lower as another defect, in r²SCAN+rVV10's rough search, which isn't counted.", "HSE06": 0.56, "r²SCAN+rVV10": 0.54, "rev-vdW-DF2": 0.41}, {"member": "Ti_i in WSe₂", "note": "HSE06's gap is 2.08 eV. At the charge 0 the same atoms were 0.9 eV lower as another defect, in HSE06, which isn't counted. At the charge -1 the same atoms were 0.2 eV lower as another defect, in r²SCAN+rVV10's rough search, which isn't counted.", "HSE06": 0.8, "r²SCAN+rVV10": 0.83, "rev-vdW-DF2": 0.84}, {"member": "Ti_i in MoSe₂", "note": "HSE06's gap is 1.98 eV. At the charge 0, r²SCAN+rVV10 has another shape or spin than HSE06, and rev-vdW-DF2 starts from that. At the charge 0 the same atoms were 0.3 eV lower as another defect, in HSE06, which isn't counted.", "HSE06": 0.77, "r²SCAN+rVV10": 0.78, "rev-vdW-DF2": 0.81}, {"member": "Ti_i in MoTe₂", "note": "HSE06's gap is 1.57 eV.", "HSE06": 0.48, "r²SCAN+rVV10": 0.6, "rev-vdW-DF2": 0.67}, {"member": "Ti_i in InSe", "note": "HSE06's gap is 2.27 eV. At the charge 0, r²SCAN+rVV10 has another shape or spin than HSE06, and rev-vdW-DF2 starts from that. At the charge 0 the same atoms were 1.5 eV lower as another defect, in HSE06, which isn't counted. At the charge -1 the same atoms were 0.3 eV lower as another defect, in HSE06, which isn't counted. This interstitial is highly metastable, and pushes one of the host's atoms off its site at only some charges. Each form is the lowest that stayed inside the sheet, so its levels and its stable and mid-gap charges may join different centres, and depend on which forms count.", "HSE06": 0.89, "r²SCAN+rVV10": 0.8, "rev-vdW-DF2": 0.96}, {"member": "Ti_i in HfS₂", "note": "No such level was found in or near the gap."}, {"member": "Ti_i in ZrS₂", "note": "No such level was found in or near the gap."}, {"member": "Ti_i in ZrSe₂", "note": "No such level was found in or near the gap."}, {"member": "Ti_i in PtSe₂", "note": "HSE06's gap is 1.98 eV.", "HSE06": 0.82, "r²SCAN+rVV10": 0.93, "rev-vdW-DF2": 0.88}, {"member": "Ti_i in PtS₂", "note": "HSE06's gap is 2.69 eV. In HSE06 and the screened hybrid the perfect sheet's own level for trapped electrons is deeper than this one or within 0.2 eV of it, so in this step the defect holds them little better, if at all. At the charge -1, r²SCAN+rVV10 has another shape or spin than HSE06, and rev-vdW-DF2 starts from that. At the charge 0 the same atoms were 0.3 eV lower as another defect, in HSE06, which isn't counted. At the charge -1 the same atoms were 0.7 eV lower as another defect, in HSE06, which isn't counted. This level joins unlike states. ", "r²SCAN+rVV10": 1.07, "rev-vdW-DF2": 1.05}, {"member": "Ti_i in SnSe₂", "note": "No such level was found in or near the gap."}, {"member": "Ti_i in GaSe", "note": "HSE06's gap is 2.85 eV. At the charge 0 the same atoms were 0.9 eV lower as another defect, in HSE06, which isn't counted.", "HSE06": 1.16, "r²SCAN+rVV10": 0.93, "rev-vdW-DF2": 0.85}, {"member": "Ti_i in GaS", "note": "HSE06's gap is 3.24 eV. At the charge 0 the same atoms were 1.5 eV lower as another defect, in HSE06, which isn't counted. This interstitial is highly metastable, and pushes one of the host's atoms off its site at only some charges. Each form is the lowest that stayed inside the sheet, so its levels and its stable and mid-gap charges may join different centres, and depend on which forms count.", "HSE06": 1.14, "r²SCAN+rVV10": 1.05, "rev-vdW-DF2": 0.83}, {"member": "Ti_i in MoSSe", "note": "HSE06's gap is 2.10 eV. At the charge 0 the same atoms were 1.4 eV lower as another defect, in HSE06, which isn't counted. At the charge -1 the same atoms were 0.4 eV lower as another defect, in r²SCAN+rVV10, which isn't counted. This interstitial is highly metastable, and pushes one of the host's atoms off its site at only some charges. Each form is the lowest that stayed inside the sheet, so its levels and its stable and mid-gap charges may join different centres, and depend on which forms count.", "HSE06": 0.79, "r²SCAN+rVV10": 0.66, "rev-vdW-DF2": 0.59}, {"member": "Ti_i in WSSe", "note": "HSE06's gap is 2.24 eV. At the charge 0, r²SCAN+rVV10 has another shape or spin than HSE06, and rev-vdW-DF2 starts from that. At the charge 0 the same atoms were 2.2 eV lower as another defect, in HSE06, which isn't counted. At the charge -1 the same atoms were 1.6 eV lower as another defect, in r²SCAN+rVV10's rough search, which isn't counted.", "HSE06": 0.43}, {"member": "Ti_i in WTe₂", "note": "HSE06's gap is 1.53 eV.", "HSE06": 0.5, "r²SCAN+rVV10": 0.54, "rev-vdW-DF2": 0.61}, {"member": "Ti_i in TiS₃", "note": "No such level was found in or near the gap."}]}]}